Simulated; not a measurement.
{"formula": "Na3IrH6", "space_group": "Pnma", "property": "band gap", "method": {"name": "HSE06, without phonons or spin–orbit coupling, but for the values that name the coupling", "program": "dft", "known_error": "In our tests on nine compounds of Pd, Pt or Ir without moments, none an oxide, fluoride or chloride, HSE06 missed the measured gap by 0.3 eV on average, either way."}, "notes": ["If this gap lies between the filled and the empty d levels of Ir, excitations within that shell can absorb light far below it.", "HSE06's band edges were sought on its k-mesh, at points where the ground state's bands lie at or near their edges, and where its own levels pointed to a narrower gap. So a place that symmetry doesn't fix is usually taken from those bands, and is only rough.", "The change that spin–orbit coupling makes to the gap is from HSE06 made self-consistent with it.", "Coordinates of k are in the reciprocal axes of the conventional cell."], "values": {"band_gap_eV": 4.66, "gap_type": "direct", "valence_top_at": "near k = (0.04, 0.44, 0.04)", "conduction_bottom_at": "near k = (0.04, 0.44, 0.04)", "least_direct_gap_eV": 4.66, "band_gap_with_spin_orbit_eV": 4.3, "least_direct_gap_with_spin_orbit_eV": 4.3}, "structure": {"cell": {"a": 9.28, "b": 5.207, "c": 9.539}, "sites": [["Na", "4c", 0.0447, 0.25, 0.1279], ["Na", "4c", 0.2209, 0.25, 0.7489], ["Na", "4c", 0.3965, 0.25, 0.033], ["Ir", "4c", 0.2212, 0.25, 0.4004], ["H", "4c", 0.1245, 0.25, 0.5463], ["H", "4c", 0.3131, 0.25, 0.2504], ["H", "8d", 0.1084, 0.0293, 0.3373], ["H", "8d", 0.1693, 0.5219, 0.965]], "relaxed_in": "r²SCAN", "starting_structure": "a calculated one from the Materials Project"}, "ground_state": {"method": "r²SCAN", "program": "dft", "energy_above_hull_meV_per_atom": 0, "band_gap_eV": 3.68, "band_gap_with_spin_orbit_eV": 3.34, "magnetic_order": "none"}, "run_times": {"this_property": ["HSE06 single point with band energies, 2 runs (40 atoms): 27 s (8 k-points, bands at 4 k-points) and 37 s (12 k-points, bands at 6 k-points) on 16 vCPUs (AMD EPYC).", "HSE06+SOC single point with band energies (40 atoms, 8 k-points, bands at 4 k-points): 1.8 min on 32 vCPUs (AMD EPYC).", "Together these used 75 vCPU-minutes."]}}